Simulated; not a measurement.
{"formula": "EuAuSn", "space_group": "Imm2", "property": "orbital make-up of the electronic states", "method": {"name": "r²SCAN, with Löwdin's projections of the states", "program": "our DFT code", "known_error": "In our tests on 61 crystals, our DFT code and VASP agreed within 0.05 eV on a centre and 1 point on a share nine times in ten, but another choice of orbitals often changes a share by 10 to 60% of itself, and typically moves a centre by 0.1 eV, or by 0.3 for an early metal's d and 0.7 for a metal's p."}, "notes": ["Our DFT code projects the states on free atoms' orbitals, made orthogonal by Löwdin's method, and our own script averages over energy, so counts and shares are approximate.", "A shell's centre is the mean energy of the middle 80% of its filled states, over all its element's atoms, and its marks are the means around their 10% and 90% points. Its count includes its share of the bonds, so a formally empty shell has one too.", "Energies are from the Fermi level, and states are counted down to −12 eV, or −17 for Eu 5d, Sn 5s and Sn 5p. A shell may have gaps between its marks, so its centre is a mean and needn't be a level. Weight in a distant band can pull a mark far out, and the centre too.", "Densities of states are of both spins, and are converged to about 5%, except beside narrow peaks and in dips. Those at the Fermi level are averaged over about 0.1 eV, so beside a steep edge they take in its tail.", "The rest of the states lies in shells that aren't named, such as most elements' outer s, or in no orbital, as between the atoms. Most metals' empty p shells aren't projected on, so their neighbours' counts and shares take in part of that weight.", "The d shell of Eu is wide enough to take in part of the neighbours' states, so its weight in the filled states and at the Fermi level can be too high.", "These states are calculated without spin–orbit coupling, which would split Au 5d, Eu 4f and Sn 5p.", "The remaining notes are on the crystal's structure and ground state.", "r²SCAN puts Eu's filled 4f levels too high, which narrows the gap of a compound of divalent Eu or closes it, and its volume can be 5% too small.", "r²SCAN can choose the wrong magnetic order in a metal."], "caution": "The crystal's structure or ground state is in some doubt; see the notes after the results.", "values": {"filled_shells": {"Eu 5d": {"electrons_per_atom": 1.7, "centre_eV": -3.2, "lower_mark_eV": -7.8, "upper_mark_eV": -0.5}, "Eu 4f": {"electrons_per_atom": 6.9, "centre_eV": -0.33, "lower_mark_eV": -0.5, "upper_mark_eV": -0.2}, "Au 5d": {"electrons_per_atom": 9.6, "centre_eV": -4.9, "lower_mark_eV": -5.5, "upper_mark_eV": -3.9}, "Sn 5s": {"electrons_per_atom": 1.4, "centre_eV": -7.68, "lower_mark_eV": -9.3, "upper_mark_eV": -3.0}, "Sn 5p": {"electrons_per_atom": 2.9, "centre_eV": -2.68, "lower_mark_eV": -5.6, "upper_mark_eV": -0.7}}, "states_at_the_fermi_level_per_eV_per_atom": 0.5, "mean_states_per_eV_per_atom_in_ranges_from_the_fermi_level": {"−1.5 to 0 eV": 1.93, "−0.3 to 0 eV": 2.94, "0 to 0.3 eV": 0.34, "0 to 1.5 eV": 0.46}, "shares_at_the_fermi_level_percent": {"Eu 4f": 44, "Sn 5p": 23, "Eu 5d": 22, "Au 5d": 4, "Sn 5s": 1, "the rest": 6}, "states_at_the_fermi_level_per_eV_per_atom_of_its_element": {"Eu 5d": 0.33, "Eu 4f": 0.66, "Au 5d": 0.065, "Sn 5s": 0.021, "Sn 5p": 0.34}}, "structure": {"cell": {"a": 4.807, "b": 38.324, "c": 8.234}, "sites": [["Eu", "2a", 0, 0, 0], ["Eu", "2b", 0, 0.5, 0.0838], ["Eu", "4d", 0, 0.0986, 0.0744], ["Eu", "4d", 0, 0.1999, 0.0038], ["Eu", "4d", 0, 0.3004, 0.0806], ["Eu", "4d", 0, 0.3989, 0.0092], ["Au", "4d", 0, 0.0448, 0.375], ["Au", "4d", 0, 0.1406, 0.7083], ["Au", "4d", 0, 0.2559, 0.7079], ["Au", "4d", 0, 0.3448, 0.7089], ["Au", "4d", 0, 0.4402, 0.3767], ["Sn", "4d", 0, 0.0593, 0.7043], ["Sn", "4d", 0, 0.1601, 0.3777], ["Sn", "4d", 0, 0.2397, 0.3767], ["Sn", "4d", 0, 0.3591, 0.3799], ["Sn", "4d", 0, 0.4605, 0.7066]], "relaxed_in": "r²SCAN", "starting_structure": "a measured one from the Crystallography Open Database"}, "ground_state": {"method": "r²SCAN", "program": "our DFT code", "energy_above_hull_meV_per_atom": 0, "magnetic_order": "antiferromagnetic", "kind_of_order_is_decided_in_this_method": false}, "notes_on_the_results": {"notes": ["Within 1.5 eV of the Fermi level the density of states, per eV and atom and averaged over about 0.1 eV, is highest (9.11) at −0.35 eV. It stays above half of that from −0.42 to −0.23 eV. Within 1.5 eV of the Fermi level it is lowest (0.30) at +0.20 eV.", "The remaining notes are on the crystal's structure and ground state.", "The magnetic order is undecided, since the lowest states are too close to rank with confidence.", "Spin–orbit coupling takes the ground state's density of states at the Fermi level from 0.50 to 0.91 per eV per atom. So large a change may come from a sharp peak, and is then unreliable."]}, "run_times": {"this_property": ["Our DFT code, r²SCAN single point with density of states (60 atoms, 5×5×5 k-mesh, 8×8×8 k-mesh for the density of states, spin-polarised): 2.3 h on 32 vCPUs (Intel Xeon)."]}}